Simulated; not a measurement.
{"formula": "V3CrFe2", "space_group": "Cmmm", "property": "electric field gradients and quadrupole couplings", "method": {"name": "r²SCAN", "program": "dft", "known_error": "In our tests on 74 crystals, none a known magnet or with a U, 83 quadrupole couplings lay typically 10% from the measured ones, but small ones can be far off, and in four salts with nearly degenerate d orbitals Fe's Mössbauer splittings were mostly 1.6 to 3 times too large."}, "notes": ["The gradients are for atoms at rest. Vzz is the tensor's principal value of largest size. A coupling is the size of eQVzz/h, for the isotope's tabulated quadrupole moment Q (Stone, IAEA, INDC(NDS)-0833, 2021). A site's number counts its element's sites in the structure's order.", "At Cr, Fe1, Fe2 and Fe3, a coarser mesh of k-points may change the gradient by up to a quarter, or by 0.04 × 10²¹ V/m² where it is small.", "The gradients are those of the magnetic state, whose order, uneven filling of the orbitals or slight distortion can give a site a gradient or an asymmetry that the structure's symmetry forbids. Where it makes a site's atoms differ, the largest is given. An NQR line leaves out the hyperfine field of that order, which would split it.", "The remaining notes are on the crystal's structure and ground state.", "r²SCAN puts the magnetic metals Cr, Fe and Co too low in energy beside many of their compounds, so one that has been made can seem unstable, most of all where that element is among its competing phases.", "r²SCAN can give a metal moments that are too large, or that the real one lacks, and can choose the wrong order.", "r²SCAN's large moments on V made several metals' volumes over 5% too large in our tests."], "caution": "Some of these results are doubtful; see the notes after them.", "structure": {"cell": {"a": 4.173, "b": 12.503, "c": 5.872}, "sites": [["V", "4k", 0, 0, 0.2513], ["V", "8n", 0, 0.3338, 0.2509], ["Cr", "4i", 0, 0.1662, 0], ["Fe", "2b", 0.5, 0, 0], ["Fe", "2c", 0.5, 0, 0.5], ["Fe", "4j", 0, 0.1661, 0.5]], "relaxed_in": "r²SCAN", "starting_structure": "a calculated one from the Alexandria database"}, "values": {"sites": {"V1": {"Vzz_1e21_V_per_m2": -0.35, "asymmetry": 0.95, "Vzz_axis": "along b", "isotope": "51V", "quadrupole_coupling_size_MHz": 0.439, "highest_NQR_line_MHz": 0.085}, "V2": {"Vzz_1e21_V_per_m2": -0.32, "asymmetry": 0.86, "Vzz_axis": "along a", "isotope": "51V", "quadrupole_coupling_size_MHz": 0.403, "highest_NQR_line_MHz": 0.079}, "Cr": {"Vzz_1e21_V_per_m2": 0.92, "asymmetry": 0.27, "isotope": "53Cr", "quadrupole_coupling_size_MHz": 3.32, "highest_NQR_line_MHz": 1.68}, "Fe1": {"Vzz_1e21_V_per_m2": 1.45, "asymmetry": 0.12}, "Fe2": {"Vzz_1e21_V_per_m2": 0.86, "asymmetry": 0.28}, "Fe3": {"Vzz_1e21_V_per_m2": -1.45, "asymmetry": 0.01}}}, "ground_state": {"method": "r²SCAN", "program": "dft", "energy_above_hull_meV_per_atom": 11, "magnetic_order": "ferrimagnetic"}, "notes_on_the_results": {"notes": ["By Löwdin's projections, V1's d orbitals hold 3.94 electrons, and dxy + dx²−y² − (dxz + dyz)/2 − dz² is −0.06, with z along the axis of Vzz; V2's d orbitals hold 3.93 electrons, and dxy + dx²−y² − (dxz + dyz)/2 − dz² is −0.03, with z along the axis of Vzz. These counts move charge from anions to cations, so they compare only between sites with like neighbours, and to about 0.03 electron. A positive imbalance makes Vzz more positive, but uneven p orbitals, which aren't counted, often outweigh it.", "Where the asymmetry is near 1, Vzz's sign and axis say little."]}, "run_times": {"this_property": ["r²SCAN single point with electric field gradients, 2 runs (12 atoms, spin-polarised): 41 s (560 k-points) and 84 s (1,200 k-points) on 16 vCPUs (AMD EPYC).", "r²SCAN single point (12 atoms, 560 k-points, spin-polarised): 49 s on 16 vCPUs (AMD EPYC).", "Together these used 46 vCPU-minutes."]}}